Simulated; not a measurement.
{"series": "on α-cristobalite SiO₂(101) with 4.9 single silanols per nm²: first Sb(OEt)₃ binds at O–H and loses OEt as EtOH; and in this step H₂O replaces the grafted group's OEt with OH, releasing EtOH, with or without a helper, whose own adsorption counts in energies from the gas", "what_changes": "the helping molecule", "about": "These values are gathered from the members' own records, and the series may have further members that aren't given here. A pair of members is compared in the methods that have both. The methods disagree on it if two put it in opposite orders, each by more than any stated margin, and it's otherwise too close to tell if one is within that margin. Signs are counted likewise. A percentage is null where the mean size is within the margin. Agreement between methods doesn't show that they're right.", "quantities": [{"quantity": "the barrier from the lowest earlier minimum on the surface to the saddle, in eV", "methods_and_checks": ["Plane-wave PAW DFT on slabs in the DFT code, with no zero-point terms. A learned potential proposed the structures, r²SCAN+rVV10 converged them, and any other method is a single point on those. This sort of step missed our check against measurements. Against 4 measured apparent activation energies, of silanes with silica's OH and of water with Al–CH₃, with zero-point terms added, r²SCAN+rVV10 was off by 0.27 eV on average (31% of their mean size), and too low in 2. On the same structures the error was 0.26 eV (30%) in HSE06-D3(BJ), 0.28 eV (33%) in rev-vdW-DF2, 0.48 eV (56%) in RPBE. Of 5 differences over 0.3 eV between those cases, r²SCAN+rVV10 had the right sign in 3, and was off by 0.45 eV (55%) on average. One reference was measured in supercritical CO₂, and one is our slope through two measured rates. No barrier of a metal precursor, or on a nitride, was checked. As a rough test of energies, one molecule's ligand exchanges in r²SCAN+rVV10 released this share of a whole cycle's measured heat, which includes the film's condensation: 72% for Al₂O₃. RPBE has no dispersion term, so can put a state that dispersion binds, as it does a large adsorbed molecule, far too high. The methods' agreement is therefore also counted without it. A value “on a cluster” is a hybrid's on the slab, corrected to the named method on a cluster that is cut from it, and so isn't independent of that hybrid's."], "members": [{"member": "none", "r²SCAN+rVV10": 0.92, "CCSD(T) on a cluster": 1.03, "HSE06-D3(BJ)": 1.02, "rev-vdW-DF2": 0.87, "RPBE": 0.84, "ωB97M-V": 0.99}, {"member": "one H₂O from the gas, which passes the proton on", "r²SCAN+rVV10": 0.77, "CCSD(T) on a cluster": 1.01, "HSE06-D3(BJ)": 0.94, "rev-vdW-DF2": 0.76, "RPBE": 1.03, "ωB97M-V": 0.95}], "agreement": {"margin": 0.03, "all methods but CCSD(T) on a cluster and RPBE": {"on_each_member's_sign": {"agree": 2, "disagree": 0}, "on_each_pair's_order": {"agree": 1, "disagree": 0}}, "all methods": {"on_each_member's_sign": {"agree": 2, "disagree": 0}, "on_each_pair's_order": {"agree": 0, "disagree": 1}}, "HSE06-D3(BJ) against r²SCAN+rVV10": {"on_each_member's_sign": {"agree": 2, "disagree": 0}, "on_each_pair's_order": {"agree": 1, "disagree": 0}, "mean_difference": 0.135, "mean_absolute_difference_as_percent_of_the_mean_size": 16.0, "mean_absolute_difference_in_changes_between_members_as_percent_of_their_mean_size": 46.7}, "rev-vdW-DF2 against r²SCAN+rVV10": {"on_each_member's_sign": {"agree": 2, "disagree": 0}, "on_each_pair's_order": {"agree": 1, "disagree": 0}, "mean_difference": -0.03, "mean_absolute_difference_as_percent_of_the_mean_size": 3.6, "mean_absolute_difference_in_changes_between_members_as_percent_of_their_mean_size": 26.7}, "ωB97M-V against r²SCAN+rVV10": {"on_each_member's_sign": {"agree": 2, "disagree": 0}, "on_each_pair's_order": {"agree": 1, "disagree": 0}, "mean_difference": 0.125, "mean_absolute_difference_as_percent_of_the_mean_size": 14.8, "mean_absolute_difference_in_changes_between_members_as_percent_of_their_mean_size": 73.3}, "CCSD(T) on a cluster against r²SCAN+rVV10": {"on_each_member's_sign": {"agree": 2, "disagree": 0}, "on_each_pair's_order": {"agree": 0, "disagree": 0, "too_close_to_tell": 1}, "mean_difference": 0.175, "mean_absolute_difference_as_percent_of_the_mean_size": 20.7, "mean_absolute_difference_in_changes_between_members_as_percent_of_their_mean_size": 86.7}, "RPBE against r²SCAN+rVV10": {"on_each_member's_sign": {"agree": 2, "disagree": 0}, "on_each_pair's_order": {"agree": 0, "disagree": 1}, "mean_difference": 0.09, "mean_absolute_difference_as_percent_of_the_mean_size": 20.1, "mean_absolute_difference_in_changes_between_members_as_percent_of_their_mean_size": 226.7}}}, {"quantity": "the largest rise on the whole way from the reactants to the products, any desorption included, in eV", "methods_and_checks": ["Plane-wave PAW DFT on slabs in the DFT code, with no zero-point terms. A learned potential proposed the structures, r²SCAN+rVV10 converged them, and any other method is a single point on those. This sort of step missed our check against measurements. Against 4 measured apparent activation energies, of silanes with silica's OH and of water with Al–CH₃, with zero-point terms added, r²SCAN+rVV10 was off by 0.27 eV on average (31% of their mean size), and too low in 2. On the same structures the error was 0.26 eV (30%) in HSE06-D3(BJ), 0.28 eV (33%) in rev-vdW-DF2, 0.48 eV (56%) in RPBE. Of 5 differences over 0.3 eV between those cases, r²SCAN+rVV10 had the right sign in 3, and was off by 0.45 eV (55%) on average. One reference was measured in supercritical CO₂, and one is our slope through two measured rates. No barrier of a metal precursor, or on a nitride, was checked. As a rough test of energies, one molecule's ligand exchanges in r²SCAN+rVV10 released this share of a whole cycle's measured heat, which includes the film's condensation: 72% for Al₂O₃. RPBE has no dispersion term, so can put a state that dispersion binds, as it does a large adsorbed molecule, far too high. The methods' agreement is therefore also counted without it. A value “on a cluster” is a hybrid's on the slab, corrected to the named method on a cluster that is cut from it, and so isn't independent of that hybrid's."], "members": [{"member": "none", "r²SCAN+rVV10": 1.05, "CCSD(T) on a cluster": 1.03, "HSE06-D3(BJ)": 1.04, "rev-vdW-DF2": 0.99, "RPBE": 0.84, "ωB97M-V": 1.0}, {"member": "one H₂O from the gas, which passes the proton on", "r²SCAN+rVV10": 1.62, "CCSD(T) on a cluster": 1.54, "HSE06-D3(BJ)": 1.59, "rev-vdW-DF2": 1.53, "RPBE": 1.03, "ωB97M-V": 1.51}], "agreement": {"margin": 0.03, "all methods but CCSD(T) on a cluster and RPBE": {"on_each_member's_sign": {"agree": 2, "disagree": 0}, "on_each_pair's_order": {"agree": 1, "disagree": 0}}, "all methods": {"on_each_member's_sign": {"agree": 2, "disagree": 0}, "on_each_pair's_order": {"agree": 1, "disagree": 0}}, "HSE06-D3(BJ) against r²SCAN+rVV10": {"on_each_member's_sign": {"agree": 2, "disagree": 0}, "on_each_pair's_order": {"agree": 1, "disagree": 0}, "mean_difference": -0.02, "mean_absolute_difference_as_percent_of_the_mean_size": 1.5, "mean_absolute_difference_in_changes_between_members_as_percent_of_their_mean_size": 3.5}, "rev-vdW-DF2 against r²SCAN+rVV10": {"on_each_member's_sign": {"agree": 2, "disagree": 0}, "on_each_pair's_order": {"agree": 1, "disagree": 0}, "mean_difference": -0.075, "mean_absolute_difference_as_percent_of_the_mean_size": 5.6, "mean_absolute_difference_in_changes_between_members_as_percent_of_their_mean_size": 5.3}, "ωB97M-V against r²SCAN+rVV10": {"on_each_member's_sign": {"agree": 2, "disagree": 0}, "on_each_pair's_order": {"agree": 1, "disagree": 0}, "mean_difference": -0.08, "mean_absolute_difference_as_percent_of_the_mean_size": 6.0, "mean_absolute_difference_in_changes_between_members_as_percent_of_their_mean_size": 10.5}, "CCSD(T) on a cluster against r²SCAN+rVV10": {"on_each_member's_sign": {"agree": 2, "disagree": 0}, "on_each_pair's_order": {"agree": 1, "disagree": 0}, "mean_difference": -0.05, "mean_absolute_difference_as_percent_of_the_mean_size": 3.7, "mean_absolute_difference_in_changes_between_members_as_percent_of_their_mean_size": 10.5}, "RPBE against r²SCAN+rVV10": {"on_each_member's_sign": {"agree": 2, "disagree": 0}, "on_each_pair's_order": {"agree": 1, "disagree": 0}, "mean_difference": -0.4, "mean_absolute_difference_as_percent_of_the_mean_size": 30.0, "mean_absolute_difference_in_changes_between_members_as_percent_of_their_mean_size": 66.7}}}, {"quantity": "the saddle's energy from the gas, in eV", "methods_and_checks": ["Plane-wave PAW DFT on slabs in the DFT code, with no zero-point terms. A learned potential proposed the structures, r²SCAN+rVV10 converged them, and any other method is a single point on those. This sort of step missed our check against measurements. Against 4 measured apparent activation energies, of silanes with silica's OH and of water with Al–CH₃, with zero-point terms added, r²SCAN+rVV10 was off by 0.27 eV on average (31% of their mean size), and too low in 2. On the same structures the error was 0.26 eV (30%) in HSE06-D3(BJ), 0.28 eV (33%) in rev-vdW-DF2, 0.48 eV (56%) in RPBE. Of 5 differences over 0.3 eV between those cases, r²SCAN+rVV10 had the right sign in 3, and was off by 0.45 eV (55%) on average. One reference was measured in supercritical CO₂, and one is our slope through two measured rates. No barrier of a metal precursor, or on a nitride, was checked. As a rough test of energies, one molecule's ligand exchanges in r²SCAN+rVV10 released this share of a whole cycle's measured heat, which includes the film's condensation: 72% for Al₂O₃. RPBE has no dispersion term, so can put a state that dispersion binds, as it does a large adsorbed molecule, far too high. The methods' agreement is therefore also counted without it. A value “on a cluster” is a hybrid's on the slab, corrected to the named method on a cluster that is cut from it, and so isn't independent of that hybrid's."], "members": [{"member": "none", "r²SCAN+rVV10": 0.12, "CCSD(T) on a cluster": 0.32, "HSE06-D3(BJ)": 0.25, "rev-vdW-DF2": 0.13, "RPBE": 0.51, "ωB97M-V": 0.27}, {"member": "one H₂O from the gas, which passes the proton on", "r²SCAN+rVV10": -0.61, "CCSD(T) on a cluster": -0.22, "HSE06-D3(BJ)": -0.37, "rev-vdW-DF2": -0.52, "RPBE": 0.4, "ωB97M-V": -0.29}], "agreement": {"margin": 0.03, "all methods but CCSD(T) on a cluster and RPBE": {"on_each_member's_sign": {"agree": 2, "disagree": 0}, "on_each_pair's_order": {"agree": 1, "disagree": 0}}, "all methods": {"on_each_member's_sign": {"agree": 1, "disagree": 1}, "on_each_pair's_order": {"agree": 1, "disagree": 0}}, "HSE06-D3(BJ) against r²SCAN+rVV10": {"on_each_member's_sign": {"agree": 2, "disagree": 0}, "on_each_pair's_order": {"agree": 1, "disagree": 0}, "mean_difference": 0.185, "mean_absolute_difference_as_percent_of_the_mean_size": 50.7, "mean_absolute_difference_in_changes_between_members_as_percent_of_their_mean_size": 15.1}, "rev-vdW-DF2 against r²SCAN+rVV10": {"on_each_member's_sign": {"agree": 2, "disagree": 0}, "on_each_pair's_order": {"agree": 1, "disagree": 0}, "mean_difference": 0.05, "mean_absolute_difference_as_percent_of_the_mean_size": 13.7, "mean_absolute_difference_in_changes_between_members_as_percent_of_their_mean_size": 11.0}, "ωB97M-V against r²SCAN+rVV10": {"on_each_member's_sign": {"agree": 2, "disagree": 0}, "on_each_pair's_order": {"agree": 1, "disagree": 0}, "mean_difference": 0.235, "mean_absolute_difference_as_percent_of_the_mean_size": 64.4, "mean_absolute_difference_in_changes_between_members_as_percent_of_their_mean_size": 23.3}, "CCSD(T) on a cluster against r²SCAN+rVV10": {"on_each_member's_sign": {"agree": 2, "disagree": 0}, "on_each_pair's_order": {"agree": 1, "disagree": 0}, "mean_difference": 0.295, "mean_absolute_difference_as_percent_of_the_mean_size": 80.8, "mean_absolute_difference_in_changes_between_members_as_percent_of_their_mean_size": 26.0}, "RPBE against r²SCAN+rVV10": {"on_each_member's_sign": {"agree": 1, "disagree": 1}, "on_each_pair's_order": {"agree": 1, "disagree": 0}, "mean_difference": 0.7, "mean_absolute_difference_as_percent_of_the_mean_size": 191.8, "mean_absolute_difference_in_changes_between_members_as_percent_of_their_mean_size": 84.9}}}, {"quantity": "the adsorption energy, in eV", "methods_and_checks": ["Plane-wave PAW DFT on slabs in the DFT code, with no zero-point terms. A learned potential proposed the structures, r²SCAN+rVV10 converged them, and any other method is a single point on those. This sort of step missed our check against measurements. Against 4 measured apparent activation energies, of silanes with silica's OH and of water with Al–CH₃, with zero-point terms added, r²SCAN+rVV10 was off by 0.27 eV on average (31% of their mean size), and too low in 2. On the same structures the error was 0.26 eV (30%) in HSE06-D3(BJ), 0.28 eV (33%) in rev-vdW-DF2, 0.48 eV (56%) in RPBE. Of 5 differences over 0.3 eV between those cases, r²SCAN+rVV10 had the right sign in 3, and was off by 0.45 eV (55%) on average. One reference was measured in supercritical CO₂, and one is our slope through two measured rates. No barrier of a metal precursor, or on a nitride, was checked. As a rough test of energies, one molecule's ligand exchanges in r²SCAN+rVV10 released this share of a whole cycle's measured heat, which includes the film's condensation: 72% for Al₂O₃. RPBE has no dispersion term, so can put a state that dispersion binds, as it does a large adsorbed molecule, far too high. The methods' agreement is therefore also counted without it. A value “on a cluster” is a hybrid's on the slab, corrected to the named method on a cluster that is cut from it, and so isn't independent of that hybrid's."], "members": [{"member": "none", "r²SCAN+rVV10": -0.8, "CCSD(T) on a cluster": -0.71, "HSE06-D3(BJ)": -0.77, "rev-vdW-DF2": -0.74, "RPBE": -0.33, "ωB97M-V": -0.72}, {"member": "one H₂O from the gas, which passes the proton on", "r²SCAN+rVV10": -1.38, "CCSD(T) on a cluster": -1.23, "HSE06-D3(BJ)": -1.32, "rev-vdW-DF2": -1.28, "RPBE": -0.64, "ωB97M-V": -1.24}], "agreement": {"margin": 0.03, "all methods but CCSD(T) on a cluster and RPBE": {"on_each_member's_sign": {"agree": 2, "disagree": 0}, "on_each_pair's_order": {"agree": 1, "disagree": 0}}, "all methods": {"on_each_member's_sign": {"agree": 2, "disagree": 0}, "on_each_pair's_order": {"agree": 1, "disagree": 0}}, "HSE06-D3(BJ) against r²SCAN+rVV10": {"on_each_member's_sign": {"agree": 2, "disagree": 0}, "on_each_pair's_order": {"agree": 1, "disagree": 0}, "mean_difference": 0.045, "mean_absolute_difference_as_percent_of_the_mean_size": 4.1, "mean_absolute_difference_in_changes_between_members_as_percent_of_their_mean_size": 5.2}, "rev-vdW-DF2 against r²SCAN+rVV10": {"on_each_member's_sign": {"agree": 2, "disagree": 0}, "on_each_pair's_order": {"agree": 1, "disagree": 0}, "mean_difference": 0.08, "mean_absolute_difference_as_percent_of_the_mean_size": 7.3, "mean_absolute_difference_in_changes_between_members_as_percent_of_their_mean_size": 6.9}, "ωB97M-V against r²SCAN+rVV10": {"on_each_member's_sign": {"agree": 2, "disagree": 0}, "on_each_pair's_order": {"agree": 1, "disagree": 0}, "mean_difference": 0.11, "mean_absolute_difference_as_percent_of_the_mean_size": 10.1, "mean_absolute_difference_in_changes_between_members_as_percent_of_their_mean_size": 10.3}, "CCSD(T) on a cluster against r²SCAN+rVV10": {"on_each_member's_sign": {"agree": 2, "disagree": 0}, "on_each_pair's_order": {"agree": 1, "disagree": 0}, "mean_difference": 0.12, "mean_absolute_difference_as_percent_of_the_mean_size": 11.0, "mean_absolute_difference_in_changes_between_members_as_percent_of_their_mean_size": 10.3}, "RPBE against r²SCAN+rVV10": {"on_each_member's_sign": {"agree": 2, "disagree": 0}, "on_each_pair's_order": {"agree": 1, "disagree": 0}, "mean_difference": 0.605, "mean_absolute_difference_as_percent_of_the_mean_size": 55.5, "mean_absolute_difference_in_changes_between_members_as_percent_of_their_mean_size": 46.6}}}, {"quantity": "the reaction energy, in eV", "methods_and_checks": ["Plane-wave PAW DFT on slabs in the DFT code, with no zero-point terms. A learned potential proposed the structures, r²SCAN+rVV10 converged them, and any other method is a single point on those. This sort of step missed our check against measurements. Against 4 measured apparent activation energies, of silanes with silica's OH and of water with Al–CH₃, with zero-point terms added, r²SCAN+rVV10 was off by 0.27 eV on average (31% of their mean size), and too low in 2. On the same structures the error was 0.26 eV (30%) in HSE06-D3(BJ), 0.28 eV (33%) in rev-vdW-DF2, 0.48 eV (56%) in RPBE. Of 5 differences over 0.3 eV between those cases, r²SCAN+rVV10 had the right sign in 3, and was off by 0.45 eV (55%) on average. One reference was measured in supercritical CO₂, and one is our slope through two measured rates. No barrier of a metal precursor, or on a nitride, was checked. As a rough test of energies, one molecule's ligand exchanges in r²SCAN+rVV10 released this share of a whole cycle's measured heat, which includes the film's condensation: 72% for Al₂O₃. RPBE has no dispersion term, so can put a state that dispersion binds, as it does a large adsorbed molecule, far too high. The methods' agreement is therefore also counted without it. A value “on a cluster” is a hybrid's on the slab, corrected to the named method on a cluster that is cut from it, and so isn't independent of that hybrid's."], "members": [{"member": "none", "r²SCAN+rVV10": 0.1, "HSE06-D3(BJ)": 0.12, "rev-vdW-DF2": 0.13, "RPBE": -0.15, "ωB97M-V": 0.15}, {"member": "one H₂O from the gas, which passes the proton on", "r²SCAN+rVV10": 0.1, "HSE06-D3(BJ)": 0.12, "rev-vdW-DF2": 0.12, "RPBE": -0.16, "ωB97M-V": 0.15}], "agreement": {"margin": 0.03, "all methods but RPBE": {"on_each_member's_sign": {"agree": 2, "disagree": 0}, "on_each_pair's_order": {"agree": 0, "disagree": 0, "too_close_to_tell": 1}}, "all methods": {"on_each_member's_sign": {"agree": 0, "disagree": 2}, "on_each_pair's_order": {"agree": 0, "disagree": 0, "too_close_to_tell": 1}}, "HSE06-D3(BJ) against r²SCAN+rVV10": {"on_each_member's_sign": {"agree": 2, "disagree": 0}, "on_each_pair's_order": {"agree": 0, "disagree": 0, "too_close_to_tell": 1}, "mean_difference": 0.02, "mean_absolute_difference_as_percent_of_the_mean_size": 20.0, "mean_absolute_difference_in_changes_between_members_as_percent_of_their_mean_size": null}, "rev-vdW-DF2 against r²SCAN+rVV10": {"on_each_member's_sign": {"agree": 2, "disagree": 0}, "on_each_pair's_order": {"agree": 0, "disagree": 0, "too_close_to_tell": 1}, "mean_difference": 0.025, "mean_absolute_difference_as_percent_of_the_mean_size": 25.0, "mean_absolute_difference_in_changes_between_members_as_percent_of_their_mean_size": null}, "ωB97M-V against r²SCAN+rVV10": {"on_each_member's_sign": {"agree": 2, "disagree": 0}, "on_each_pair's_order": {"agree": 0, "disagree": 0, "too_close_to_tell": 1}, "mean_difference": 0.05, "mean_absolute_difference_as_percent_of_the_mean_size": 50.0, "mean_absolute_difference_in_changes_between_members_as_percent_of_their_mean_size": null}, "RPBE against r²SCAN+rVV10": {"on_each_member's_sign": {"agree": 0, "disagree": 2}, "on_each_pair's_order": {"agree": 0, "disagree": 0, "too_close_to_tell": 1}, "mean_difference": -0.255, "mean_absolute_difference_as_percent_of_the_mean_size": 255.0, "mean_absolute_difference_in_changes_between_members_as_percent_of_their_mean_size": null}}}]}